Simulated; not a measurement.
{"formula": "Cu3TaTe2Se2", "space_group": "Cmm2", "property": "relaxed structure and formation energy", "method": {"name": "r²SCAN+rVV10", "program": "dft", "known_error": "On compounds with a large volume per atom in our tests, it missed measured formation enthalpies by 0.06 eV per atom and volumes by 1.7% on average. Its competing phases and elements may have used any of our builds. Put on one zero, their energies agreed within 0.13 meV per atom in nine of ten, but about one magnetic run in fifty ended in another state."}, "notes": ["A learned potential took the relaxation's first steps, and DFT finished it. No distortion of lower symmetry was looked for, except any that an order of spins or orbitals brings, so the crystal may be unstable against one.", "The values with spin–orbit coupling rest on a further run, with no atom moved. All the others leave it out.", "The hull is built from a list of measured and predicted phases of these elements, in the same method. Most of those were relaxed by a learned potential and then loosely by DFT, which in a few left the potential's cell as it was.", "In our tests the cohesive energies of 22 transition metals missed by 0.4 eV per atom on average, and a compound carries its elements' errors in proportion.", "A label such as Cu1 counts that element's sites, in the structure's order.", "The formation energy is relative to fcc Cu, bcc Ta, trigonal Te and trigonal Se.", "Our list of phases has no other structure of this formula, so none was compared.", "The relaxed crystal is itself among the listed phases, one from the Materials Project.", "r²SCAN+rVV10 puts Cu's and Ag's filled d levels too high, so such a compound's gap is typically 0.6 to 1.1 eV too narrow, and can close."], "structure": {"cell": {"a": 8.081, "b": 8.254, "c": 5.738}, "sites": [["Cu", "2a", 0, 0, 0], ["Cu", "4c", 0.25, 0.25, 0.4886], ["Ta", "2a", 0, 0, 0.495], ["Te", "4d", 0.2685, 0, 0.7599], ["Se", "4e", 0, 0.2414, 0.2489]], "relaxed_in": "r²SCAN+rVV10", "before_relaxation": {"source": "a calculated one from the Materials Project", "space_group": "Cmm2", "cell": {"a": 8.269, "b": 8.363, "c": 5.869}, "sites": [["Cu", "2a", 0, 0, 0], ["Cu", "4c", 0.25, 0.25, 0.4862], ["Ta", "2a", 0, 0, 0.4904], ["Te", "4d", 0.2627, 0, 0.755], ["Se", "4e", 0, 0.2419, 0.2501]]}}, "values": {"formation_energy_eV_per_atom": -0.429, "energy_above_hull_meV_per_atom": 2, "cohesive_energy_eV_per_atom": 4.32, "band_gap_eV": 1.31, "gap_is_direct": false, "least_direct_gap_eV": 1.76, "density_g_per_cm3": 6.81, "volume_Å3_per_atom": 23.92, "magnetic_order": "none", "formation_energy_with_spin_orbit_eV_per_atom": -0.426, "band_gap_with_spin_orbit_eV": 1.25, "least_direct_gap_with_spin_orbit_eV": 1.75, "dimensions_of_bonding": 3, "is_polar": true, "nearest_neighbours_Å": {"Cu–Se": 2.44, "Ta–Se": 2.44, "Cu–Te": 2.57}, "neighbours": {"Cu1": "2 Se at 2.45 Å, 2 Te at 2.57 Å and 2 Ta at 2.84 and 2.90 Å [CuSe₂Te₂ tetrahedron, angles 108 to 115°]", "Cu2": "2 Se at 2.44 Å, 2 Te at 2.59 Å and 2 Ta at 2.89 Å [CuSe₂Te₂ tetrahedron]", "Ta": "2 Se at 2.44 Å, 2 Te at 2.65 Å and 6 Cu (1 at 2.84, 4 at 2.89 and 1 at 2.90 Å) [TaSe₂Te₂ tetrahedron]", "Te": "3 Cu (1 at 2.57 and 2 at 2.59 Å) and 1 Ta at 2.65 Å", "Se": "1 Ta at 2.44 Å and 3 Cu (2 at 2.44 and 1 at 2.45 Å)"}, "lowest_mixture_of_other_formulas": [{"formula": "Cu3TaTeSe3", "space_group": "R3m", "share_of_atoms": 0.667, "formation_energy_eV_per_atom": -0.499, "structure_is_by_analogy": true}, {"formula": "Cu3TaTe4", "space_group": "P-43m", "share_of_atoms": 0.333, "formation_energy_eV_per_atom": -0.295, "structure_is_from": "the Materials Project"}], "energy_above_that_mixture_meV_per_atom": 2}, "notes_on_the_results": {"notes": ["Through its 2 Te and 2 Se, each Cu shares edges with 2 Ta, and corners with 8 Cu (Cu–Se/Te–Cu 106 to 111°). Through its 2 Te and 2 Se, Ta shares edges with 6 Cu.", "No moments survive from a start with parallel spins.", "The band gap is indirect, from the zone-boundary point k = (0, 1, 0.5) to the zone-boundary point k = (0, 0, 0.5). The least direct gap lies at the zone-boundary point k = (0, 0, 0.5). Here k is in the reciprocal axes of the conventional cell."]}, "run_times": {"relaxation_and_ground_state": ["The learned potential PET-MAD, first guess at the structure, which DFT may not use (8 atoms): 9 s on 4 vCPUs (AMD EPYC).", "r²SCAN+rVV10 single point, 3 runs (8 atoms): from 6 s (32 k-points) to 11 s (200 k-points) on 4 vCPUs (AMD EPYC), summing to 27 s.", "r²SCAN+rVV10 relaxation (8 atoms, 48 k-points, 6 steps): 12 s on 4 vCPUs (Intel Xeon 6975P-C).", "r²SCAN+rVV10 single point with band energies, 2 runs (8 atoms, 48 k-points): 10 s (bands at 17 k-points) and 35 s (bands at 77 k-points) on 4 vCPUs.", "r²SCAN+rVV10+SOC single point with band energies (8 atoms, 32 k-points, bands at 11 k-points): 42 s on 4 vCPUs (Intel Xeon Platinum 8375C).", "Together these used 9.0 vCPU-minutes."]}}